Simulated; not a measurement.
{"formula": "SrNb2V2O11", "space_group": "Cm", "property": "point defect", "of": {"defect": "O vacancy", "site": ["O", "4b", 0.4743, 0.2592, 0.7445]}, "method": {"name": "HSE06 supercell at one k-point, with the atoms held where r²SCAN left them after a search in PBEsol, and corrected for its size", "program": "VASP 6.6.1, with our DFT code for the band gap and the permittivities, and pydefect 0.10.1 for the correction", "known_error": "Seven anion vacancies' levels were 0.5 eV from measured ones on average."}, "notes": ["In such a compound of Nb and V, HSE06's gap may be too wide as well as too narrow, and the levels' depths err with it.", "The remaining notes are on the crystal's structure and ground state.", "In our tests on thirteen oxides of pentavalent V, the gap in r²SCAN was from 13% narrower than the measured one to 30% wider, and more often wider."], "caution": "Some of these results are doubtful; see the notes after them.", "values": {"host_band_gap_eV": 3.7, "stable_charges": [2, 1, 0], "further_charges_may_be_stable": true, "transition_levels": [{"charges": "+2/+1", "above_valence_band_eV": 3.12, "below_conduction_band_eV": 0.58}, {"charges": "+1/0", "above_valence_band_eV": null, "below_conduction_band_eV": null}]}, "structure": {"cell": {"a": 9.526, "b": 5.552, "c": 9.504, "beta": 109.22}, "sites": [["Sr", "2a", 0, 0, 0], ["Nb", "2a", 0.0863, 0, 0.3896], ["Nb", "2a", 0.8271, 0, 0.6116], ["V", "2a", 0.3659, 0, 0.185], ["V", "2a", 0.5735, 0, 0.8157], ["O", "2a", 0.2326, 0, 0.2714], ["O", "2a", 0.2718, 0, 1.0063], ["O", "2a", 0.5986, 0, -0.0057], ["O", "2a", 0.7466, 0, 0.7896], ["O", "2a", 0.9269, 0, 0.4687], ["O", "4b", 0.192, 0.2505, 0.5164], ["O", "4b", 0.4745, 0.2593, 0.2262], ["O", "4b", 0.4743, 0.2592, 0.7445]], "relaxed_in": "r²SCAN", "starting_structure": "a calculated one from the Open Quantum Materials Database"}, "ground_state": {"method": "r²SCAN", "program": "our DFT code", "energy_above_hull_meV_per_atom": 0, "magnetic_order": "none"}, "notes_on_the_results": {"notes": ["By its imaginary polar vibration the perfect crystal would distort at 0 K, and these numbers are for the undistorted form.", "Charges from +2 to 0 were calculated, in a supercell of 48 atoms whose images lie 9.5 Å apart. There, at one mean-value k-point, away from Γ, VASP relaxed ten defect structures with PBEsol, and then, with r²SCAN, the best at each charge that the defect held. A relaxation stops, often at its first step in the second functional, once it is predicted to gain under 4 meV more in the first or 8 meV in the second, and that gain is counted. One that runs out of steps may have up to 50 meV left. The size correction (after Kumagai and Oba) uses a static permittivity taken as 14 to 152 by axis. In our DFT code's perturbation theory with r²SCAN a polar vibration is imaginary, at 41i cm⁻¹, so the crystal has no static permittivity of its own, and that vibration is taken as real and very soft. Of three sites it is on the one that is lowest at a charge of +2, by 0.23 and 1.91 eV in PBEsol. Its other charges were started only there, and on another site its levels may differ. Of the eight sites that O has, only three were calculated.", "VASP then ran HSE06 on two of the defect's structures and on the perfect cell, with the atoms held. Those are the states that were stable in r²SCAN or might become so, and the hybrid hasn't tested any other charge. The valence-band top is the perfect cell's highest level, moved by r²SCAN's step from its k-point to the true top, and the gap of 3.7 eV is HSE06's by our DFT code.", "As the Fermi level rises through the gap, the defect's charge goes from +2 to +1, then 0. (+2/+1) lies 3.12 eV above the valence-band top and 0.58 eV below the conduction-band bottom. (+1/0) isn't settled: at a charge of 0, a further electron may well be held like the one before it, but this method can't show by how much. It isn't known whether the defect can turn negative.", "Counting from the valence-band top, the study from r²SCAN's energies, in the same gap, has (+2/+1) at 3.25 eV; (+1/0) not settled. That study's energy at a charge of +1 isn't plain r²SCAN's, whose self-interaction tends to spread a carrier. The trapped electron's energy is taken from its orbital, as calculated in the same structure without that carrier.", "At a charge of +2, one O atom nearby moves 2.7 Å, into the empty site (so that the vacancy is then on that atom's site), and then has 1 V at 1.69 Å. At a charge of +1, with one unpaired electron and 90% of the atoms' spin on one V, one O atom nearby moves 2.7 Å, into the empty site (so that the vacancy is then on that atom's site), and then has 1 V at 1.72 Å and 1 Nb at 2.12 Å.", "At a charge of +1, HSE06 leaves a force of 0.9 eV/Å, net of any in the perfect cell, on an atom, so that state might gain up to some tenths of an eV by relaxing. With self-interaction taken out, the study in r²SCAN traps an electron 0.44 eV from the conduction-band bottom, at a charge of +1. Methods can differ by half an eV or more on such a carrier, even on one structure.", "At a charge of +2 at least one starting structure didn't settle, or rearranged the whole cell, and is left out.", "At a charge of +2 and +1 the vacancy has moved from the site that is named to a neighbouring one, which may be of another kind. Only the nearest neighbours are listed, so longer bonds may be left out."]}, "run_times": {"this_property": ["Our DFT code, r²SCAN single point (16 atoms, 32 k-points): 12 s on 4 vCPUs (AMD EPYC).", "Our DFT code, HSE06 single point (16 atoms, 32 k-points): 45 s on 16 vCPUs (AMD EPYC).", "Our DFT code, r²SCAN single point with band energies (16 atoms, 81 k-points, bands at 4 k-points): 20 s on 4 vCPUs (AMD EPYC).", "Our DFT code, r²SCAN DFPT Γ-point phonons, permittivity and Born charges with their ground state (16 atoms, 64 k-points, further k-points of its own for the field's response): 40 s on 16 vCPUs (AMD EPYC).", "pydefect, finite-size charge corrections, 13 runs: 2 to 4 s each on 4 vCPUs, summing to 33 s.", "Its runs, timed or not, include those on the perfect crystal, and the semilocal search for the defect's structures."]}}